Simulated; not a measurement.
{"formula": "SrFe(SeO4)2", "space_group": "P-1", "property": "magnetic ordering temperature, exchange couplings and magnons", "method": {"name": "r²SCAN+U (U = 2.5 eV on Fe) fit to collinear orders' energies, with a classical Monte Carlo", "program": "The DFT code and UppASD 6.0.2", "known_error": "On oxides and fluorides with a U it was mostly too low, and came within a quarter of the measured ordering temperature for 7 of 9 in our first test but only 1 of 11 in a second, where it gave 0.1 to 2 times the measured one, and it was far too high for a ferromagnetic iodide."}, "notes": ["These values belong to the calculated collinear order, which may well not be the real one, and another order would have others.", "The couplings are from the energies of collinear orders, with the relaxed crystal held. 14 runs were made, in cells of up to 24 atoms. The k-meshes have 36 to 40 points.", "They are fitted to E = −Σ J e·e over pairs of unit vectors, so a positive J favours parallel spins. There are 7 couplings, out to 9.2 Å, which take in those of longer bonds. The fit has no separate term for 3 bonds within that reach, the shortest at 8.58 Å, so their couplings are either missing or taken in by others. They have as many terms as there are energies, so nothing tests the fit.", "The Curie–Weiss temperature is much rougher than an ordering temperature, and can have the wrong sign where couplings compete.", "A coupling's neighbours are the number of such pairs that an atom of its first site has, on average.", "With the same couplings, quantum spins S would have mean-field and Curie–Weiss temperatures (S + 1)/S times as large as these classical ones.", "With a U the couplings and magnons may still be too strong. Classical spins order too low, which can hide that in the temperature.", "The remaining notes are on the crystal's structure and ground state.", "The crystal's structure is within 0.1 Å of space group R-3.", "In our tests on oxides, the gap in r²SCAN with a U missed measured ones by 0.5 eV on average, and was about as often too wide as too narrow.", "r²SCAN+U can choose the wrong magnetic order, or give one to a crystal that really has none.", "With a U, an order of the d orbitals can distort a crystal far more than it really does."], "caution": "The crystal's structure or ground state is in some doubt; see the notes after the results.", "values": {"curie_temperature_K": 1.4, "mean_field_temperature_K": 2.8, "curie_weiss_temperature_K": 2.8, "model_keeps_the_order": true, "magnon_bandwidth_meV": 0.67, "spin_wave_stiffness_meV_Å2": 0.78, "exchange_stiffness_pJ_per_m": 0.01, "mean_spins_with_what_they_induce_μB": {"Fe": 4.0}, "chief_couplings": [{"pair": "Fe–Fe", "distance_Å": 4.96, "neighbours": 2, "J_meV": 0.05}, {"pair": "Fe–Fe", "distance_Å": 4.97, "neighbours": 2, "J_meV": 0.28}, {"pair": "Fe–Fe", "distance_Å": 5.0, "neighbours": 2, "J_meV": 0.03}, {"pair": "Fe–Fe", "distance_Å": 7.83, "neighbours": 6, "J_meV": 0.0}, {"pair": "Fe–Fe", "distance_Å": 9.24, "neighbours": 2, "J_meV": 0.0}]}, "structure": {"cell": {"a": 4.957, "b": 4.975, "c": 7.823, "alpha": 90.37, "beta": 108.38, "gamma": 119.61}, "sites": [["Sr", "1a", 0, 0, 0], ["Fe", "1g", 0, 0.5, 0.5], ["Se", "2i", 0.4935, 0.2455, 0.7399], ["O", "2i", 0.1308, 0.2218, 0.6763], ["O", "2i", 0.231, 0.457, 0.3227], ["O", "2i", 0.356, 0.6791, 0.0336], ["O", "2i", 0.4562, 0.9088, 0.6753]], "relaxed_in": "r²SCAN+U (U = 2.5 eV on Fe)", "starting_structure": "a calculated one from the Alexandria database"}, "ground_state": {"method": "r²SCAN+U", "program": "dft", "energy_above_hull_meV_per_atom": 94, "magnetic_order": "ferromagnetic", "kind_of_order_is_decided_in_this_method": false}, "notes_on_the_results": {"notes": ["All of one atom's couplings add up to: Fe +0.73 meV.", "In the model this order is stable against every small turn, so no spiral, canting or other order lies lower.", "The magnons are from linear spin-wave theory without anisotropy. Their stiffness is the geometric mean of three principal values that run from 0.17 to 3.7 meV Å².", "The remaining notes are on the crystal's structure and ground state.", "The crystal's relaxation began in space group R-3 with 12 atoms in the primitive cell, and didn't keep that symmetry.", "The magnetic order is undecided, since the lowest states are too close to rank with confidence.", "The gap depends on the order: in r²SCAN+U and on the same k-points, another state, with opposed spins and no net moment, has a gap that is 0.07 eV wider."]}, "run_times": {"this_property": ["r²SCAN+U single point, 14 runs (24 atoms, spin-polarised): from 11 s to 19 s (both of those: 36 k-points) on 16 vCPUs (AMD EPYC), summing to 3.1 min.", "UppASD, classical Heisenberg Monte Carlo temperature scan with the model's ground state and spin waves (1 spin and 7 couplings per cell, supercells of some thousands of spins): 17 s on 16 vCPUs (Intel Xeon).", "Together these used 54 vCPU-minutes."]}}